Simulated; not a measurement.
{"conductor": "Cu (fcc)", "boundary": "Σ13 (320)[001] symmetric tilt boundary", "disorientation_deg": 22.6, "series": ["The resistance of grain boundaries in Cu (fcc): symmetric tilt about [001]", "The resistance of the Σ13 (320)[001] symmetric tilt boundary in cubic conductors"], "method": "Landauer transmission at zero bias between two semi-infinite perfect crystals, from plane-wave PAW DFT in our DFT code, in r²SCAN, PBEsol and LAK (the meta-GGA of Lebeda, Aschebrock and Kümmel), all on one structure. The junction's potential comes from a slab of 98 atoms, with about 15 Å or more of each crystal, k-points that span 38 Å or more, a Gaussian smearing of 0.1 eV and no search for lower electronic states. The program then solved that slab again with Fermi–Dirac occupations at 300 K, on k-points that it chose for an error of 1% in the resistance (201 inequivalent ones in r²SCAN, where the table of runs counts the first run's). Each crystal's potential comes from a bulk run of its own. The plane waves fade out smoothly around 450 eV in r²SCAN, 360 eV in PBEsol and 570 eV in LAK. The conductance per area, G, is averaged over the electrons' energies at 300 K, with the atoms at rest, and is summed over 1,062 inequivalent k-points in r²SCAN, which the program refined. With G₁ and G₂ the perfect crystals' ballistic conductances, the specific resistance is 1/G − (1/G₁ + 1/G₂)/2, a formula that takes the arriving electrons' directions to be randomised. 1 fΩ m² is 10⁻¹⁵ Ω m².", "structure_found_by": "The clean boundary is flat, ordered and at 0 K. 3,648 trials on interatomic potentials, ranked by the learned potential PET-MAD, proposed its forms. r²SCAN relaxed the best in a periodic bicrystal, whose boundaries are about 13 Å apart, and this is the lowest that ended soundly, or the simplest that ties with it. It was then set between two perfect crystals at r²SCAN's lattice, which were held at the offset of that bicrystal's grains, and r²SCAN relaxed the 19 Å between them again, in a slab with about 7 Å or more of each.", "tests": "On 15 ordered grain boundaries in 11 conductors, 25 Å of each crystal in the slab changed the resistance by at most 0.5%. Relaxing a region about 10 Å thicker around each of those boundaries changed its resistance by at most 2%. As a second code, SIESTA with TBtrans repeated 200 of our smaller ordered boundaries in PBEsol, on the same structures and by the same formula. Of those, 95 had a guest, and 183 were drawn at random. It gave no result on 2 more. Our DFT code's whole resistance differed from SIESTA's by a median 1.3%, and by at most 20%.", "lab_check": "This method missed its lab check. As a share of what measured polycrystals show for each boundary crossed, which is itself uncertain by up to twofold, the median resistance of clean coincidence boundaries was about 90% in Al, 20% in Cu and 20% in Ni. Against less certain measurements it was about 50% in Au and 80% in Mo. Aluminium's coherent twin resisted 9 times as much as in its one measurement, in each of two programs. Earlier studies by this method missed too, as real boundaries in bulk metals resisted more than the calculated ones.", "results": {"r²SCAN": {"specific_resistance_fOhm_m2": 0.118, "conductance_per_fOhm_m2": 1.024, "perfect_crystal's_ballistic_conductance_per_fOhm_m2": 1.16, "percent_of_channels_reflected": 12.1, "program's_estimate_of_the_k_sum's_error_in_the_conductance_percent": 0.2}, "PBEsol": {"specific_resistance_fOhm_m2": 0.116, "conductance_per_fOhm_m2": 1.027, "perfect_crystal's_ballistic_conductance_per_fOhm_m2": 1.17, "percent_of_channels_reflected": 11.9, "program's_estimate_of_the_k_sum's_error_in_the_conductance_percent": 0.2}, "LAK": {"specific_resistance_fOhm_m2": 0.121, "conductance_per_fOhm_m2": 1.019, "perfect_crystal's_ballistic_conductance_per_fOhm_m2": 1.16, "percent_of_channels_reflected": 12.3, "program's_estimate_of_the_k_sum's_error_in_the_conductance_percent": 0.3}}, "range_across_methods_as_percent_of_their_mean": 3.7, "resistivity_that_one_such_boundary_across_a_line_every_10_nm_would_add_uOhm_cm": {"r²SCAN": 1.18, "PBEsol": 1.16, "LAK": 1.21}, "the_boundary": {"about": "In r²SCAN, for the clean boundary in the periodic bicrystal. A bond joins atoms within 3.05 Å. An atom is disturbed if its neighbours lie, as a root mean square, over a tenth of the shortest bond from their places in either grain.", "lattice_constants_A": [3.576, 3.576, 3.576], "energy_J_m2": 0.842, "excess_volume_A3_per_A2": 0.23, "repeat's_area_A2": 23.0, "the_boundary's_plane_is": "a mirror", "disturbed_atoms_per_nm2": 34.7, "net_bonds_missing_per_nm2": 13.0, "shortest_distances_A": {"bicrystal": {"Cu–Cu": 2.27}, "bulk": {"Cu–Cu": 2.53}}}, "its_electrons": {"method": "r²SCAN", "percent_reflected_at_0.15_eV_below_the_Fermi_level_at_it_and_0.15_eV_above": [11, 12, 13], "least_and_most_Bader_charge_e": {"between_the_crystals": {"Cu": [-0.06, 0.06]}, "in_the_lower_crystal": {"Cu": 0.0}}}, "structure": {"repeat_in_the_plane_A": [[3.5757, 0.0, 0.0], [1.7878, 6.4461, 0.0]], "lower_crystal": {"fills_the_heights_below_A": 3.088, "vectors_A": [[-3.5757, 0.0, 0.0], [-1.7878, -6.4461, 0.0], [0.0, 2.4793, 0.4959]], "atoms_A": [["Cu", 0.0, 0.0, 6.311]]}, "atoms_between_A": [["Cu", 1.788, 4.465, 3.335], ["Cu", 3.576, 0.493, 3.827], ["Cu", 3.576, 2.98, 4.313], ["Cu", 3.576, 5.453, 4.832], ["Cu", 1.788, 1.49, 5.297], ["Cu", 1.788, 3.969, 5.815], ["Cu", 0.0, -0.006, 6.307], ["Cu", 3.576, 2.491, 6.771], ["Cu", 3.576, 4.949, 7.334], ["Cu", 1.788, 0.991, 7.749], ["Cu", 1.788, 3.481, 8.315], ["Cu", 1.788, 5.926, 8.8], ["Cu", 3.576, 2.014, 9.185], ["Cu", 3.576, 4.437, 9.89], ["Cu", 1.788, 0.485, 10.173], ["Cu", 1.788, 3.009, 10.871], ["Cu", 1.788, 5.43, 11.347], ["Cu", 3.576, 1.513, 11.489], ["Cu", 1.788, 0.165, 12.621], ["Cu", 3.576, 3.937, 12.621], ["Cu", 3.576, 1.513, 13.753], ["Cu", 1.788, 5.43, 13.895], ["Cu", 1.788, 3.009, 14.372], ["Cu", 1.788, 0.485, 15.07], ["Cu", 3.576, 4.437, 15.353], ["Cu", 3.576, 2.014, 16.058], ["Cu", 1.788, 5.926, 16.442], ["Cu", 1.788, 3.481, 16.928], ["Cu", 1.788, 0.991, 17.494], ["Cu", 3.576, 4.949, 17.908], ["Cu", 3.576, 2.491, 18.472], ["Cu", 0.0, -0.006, 18.935], ["Cu", 1.788, 3.969, 19.427], ["Cu", 1.788, 1.49, 19.945], ["Cu", 3.576, 5.453, 20.41], ["Cu", 3.576, 2.98, 20.929], ["Cu", 3.576, 0.493, 21.415], ["Cu", 1.788, 4.465, 21.908]], "upper_crystal": {"fills_the_heights_above_A": 22.155, "vectors_A": [[3.5757, 0.0, 0.0], [1.7878, 6.4461, 0.0], [0.0, -2.4793, 0.4959]], "atoms_A": [["Cu", 0.0, 0.0, 18.932]]}}, "run_times": ["r²SCAN relaxation between two leads, in our DFT code (66 atoms): 12 s on one H200.", "r²SCAN transmission in our DFT code (98 atoms): 142 s on one H200.", "PBEsol transmission in our DFT code (98 atoms): 98 s on one H200.", "LAK transmission in our DFT code (98 atoms): 194 s on one H200."]}